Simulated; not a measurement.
{"step": "CCOH* → CCO* + H*", "face": "Ru(10-15)", "about": "Part of a network of reactions for the thermal atomic layer deposition of Ru on itself. The slab was cut from the crystal at rev-vdW-DF2's lattice (a = 2.711, c = 4.276 Å), and is 7.2 Å thick, with its lowest 50% of atoms held. It has narrow (0001) terraces, between steps of both close-packed sorts. In rev-vdW-DF2's tests of this slab with Cl, CO and an adatom, a finer k-mesh than the energies' moved an energy of adsorption by up to 0.01 eV (0.6%), a wider cell (where the site was the same) by 0.01 eV (0.6%), and more held layers by 0.13 eV (7.0%), where the percentages are of those energies' mean size.", "method": "Plane-wave PAW DFT in our DFT code. rev-vdW-DF2 made the structures and vibrations, from starts that learned potentials proposed, and r²SCAN+rVV10, optB88-vdW and RPBE are single points on those structures. optB88-vdW is close kin to rev-vdW-DF2, so their agreement shows little, and RPBE has no dispersion, so it binds large fragments too weakly. A star marks what is adsorbed. Each fragment is alone in its cell on a clean face, where a film that grows is crowded and rough. Energies are electronic, with no zero-point energy unless they say so. The slab is Ru80, with its lowest 40 atoms held, in a cell of 1.35 nm² by 22.5 Å, with a dipole correction. Its k-mesh is 2×2 shifted for structures and 3×3 for energies, which are extrapolated from a Gaussian smearing of 0.2 eV. Each energy had a search for lower electronic states. rev-vdW-DF2's also tested for a magnet, and the other methods have spin only where it found one. Wavenumbers are with the slab held still, so by the reduced mass the stretch of a bond to one of its atoms is too low, by up to about half where that atom is much the lighter. Reactants and products are each at their lowest found, and apart, from runs that aren't among those timed here. Atoms count as bonded within 1.22 times the sum of their covalent radii plus 0.1 Å, and hollows of different stacking aren't told apart.", "search": "The learned potential PET-MAD began 18 scans and 40 guesses with the bonds half made, and refined the lowest, which it also tried at 24 other places. Another learned potential climbed from 32 copies of the lowest tops. DFT tried 4 of the lowest paths, and a lower one may exist. Moves between sites and conformers are taken to be faster than the step. One calculator jumped between all these structures, which is the likely cause of any warning on its trajectory's energy.", "known_errors": ["Against 15 barriers of small molecules on Ru, Rh, Ir and NiAl, derived from measurements (three are those of functionals that match molecular beams, one of them RPBE), the mean absolute error was 0.41 eV (46% of the mean size) in rev-vdW-DF2, 0.50 (55%) in r²SCAN+rVV10, 0.35 (39%) in optB88-vdW and 0.16 (18%) in RPBE. On average rev-vdW-DF2 put the 7 from the gas 0.56 eV (77%) too low, the 5 splittings on the surface 0.29 eV (31%) too low and the 3 recombinations 0.28 eV (22%) too high. In rev-vdW-DF2, 29 differences between them of over 0.2 eV (0.87 on average) were 58% off, and 86% had the right sign. So rev-vdW-DF2 missed our pass mark (0.2 eV and 25%, with differences under 50% off and 85% right in sign). RPBE met it. Trends between faces are barely tested. No measured case had a halogen, a precursor or a large ligand, or was on Mo or a silicide.", "A random 162 steps were searched again on PET-MAD alone, about three times as hard and from another seed. In rev-vdW-DF2 its top was over 0.1 eV lower (about 14% of a typical barrier) in 24, and that much higher in 11. Only 10 of the lower ones were converged saddles that lead to the products, and those were at most 0.5 eV lower.", "As a test of the program alone, VASP made r²SCAN+rVV10 single points on the same structures for 1099 steps of smaller fragments without spin. Its barriers differed from our DFT code's by a mean 0.004 eV (0.6% of their mean size), and by at most 0.03."], "outcome": "The top is a saddle that was converged on DFT's forces, with a negative curvature along its mode. DFT relaxations from its two sides gave the structures before and after it. Those could stop at 0.05 eV/Å, so either may be a shelf and no true minimum.", "top_above_the_reactants_eV": {"rev-vdW-DF2": 1.12, "r²SCAN+rVV10": 1.18, "optB88-vdW": 1.12, "RPBE": 1.27, "range": "0.15 eV, 13% of their mean size (0.06 eV without RPBE)"}, "reaction_energy_eV": {"rev-vdW-DF2": -0.37, "r²SCAN+rVV10": -0.48, "optB88-vdW": -0.36, "RPBE": -0.28, "range": "0.20 eV, 54% of their mean size (0.12 eV without RPBE)", "signs": "agree"}, "rates": {"about": "By transition-state theory, at kT/h over the highest in free energy of the top and the two sides, with no tunnelling, diffusion or count of equivalent paths. Where two fragments meet, a constant is per site, and is to be multiplied by both coverages. The adsorbate's atoms vibrate harmonically on a rigid slab, with imaginary modes and those under 50 cm⁻¹ raised to that, which understates the entropy of what is loosely bound.", "°C": [200, 300, 400], "forward": {"rev-vdW-DF2_zero_point_change_to_the_top_eV": -0.2, "rev-vdW-DF2_prefactor_over_the_top_at_300_°C_per_s": "4.7e+12", "log10_rate_constant_per_s": {"rev-vdW-DF2": [2.9, 4.6, 5.9], "r²SCAN+rVV10": [2.2, 4.1, 5.4], "optB88-vdW": [2.8, 4.6, 5.8], "RPBE": [1.3, 3.3, 4.7], "range": [1.6, 1.3, 1.2], "range_without_RPBE": [0.7, 0.5, 0.5]}}, "backward": {"rev-vdW-DF2_zero_point_change_to_the_top_eV": -0.06, "rev-vdW-DF2_prefactor_over_the_top_at_300_°C_per_s": "9.5e+12", "log10_rate_constant_per_s": {"rev-vdW-DF2": [-2.2, 0.5, 2.4], "r²SCAN+rVV10": [-4.1, -1.1, 1.0], "optB88-vdW": [-2.2, 0.5, 2.4], "RPBE": [-2.9, -0.1, 1.9], "range": [1.9, 1.6, 1.4], "range_without_RPBE": [1.9, 1.6, 1.4]}}}, "in_rev-vdW-DF2": {"apart": {"CCOH*": "C to 3 Ru; C to 2 Ru", "CCO*": "C to 3 Ru; C to 2 Ru; O to 1 Ru", "H*": "H to 2 Ru"}, "along_the_path": {"before": {"eV_against_the_top_on_the_structures_mesh": -1.11, "parting_O3–H4_Å": 0.98, "bonded": "C to 3 Ru; C to 2 Ru"}, "top": {"eV_against_the_top_on_the_structures_mesh": 0.0, "parting_O3–H4_Å": 1.43, "bonded": "C to 3 Ru; C to 2 Ru; H to 1 Ru"}, "after": {"eV_against_the_top_on_the_structures_mesh": -1.29, "parting_O3–H4_Å": 5.06, "bonded": "C to 3 Ru; C to 2 Ru; H to 3 Ru"}}, "at_the_top": {"bonds_to_the_slab_Å": {"C1–Ru(s)": [2.01, 2.03, 2.1], "C2–Ru(s)": [2.07, 2.33], "H4–Ru(s)": [1.87]}, "own_bonds_Å": {"C1–C2": 1.45, "C2–O3": 1.28}, "bader_charge_e": -0.86, "bader_charges_e": {"C1": -0.52, "C2": 0.53, "O3": -1.01, "H4": 0.14}, "work_function_eV": {"clean": 4.87, "with_it": 5.09}, "d_band_centre_of_the_bonded_atoms_when_clean_eV": -1.49, "largest_move_of_a_slab_atom_Å": 0.12, "wavenumbers_cm-1": "1290i 157 196 284 411 425 479 521 679 935 988 1368", "structure_Å": "C1 0.00 0.00 -0.05; C2 0.63 1.06 0.71; O3 0.02 1.85 1.50; H4 -1.23 2.06 0.84; Ru(s) 0.19 1.47 -1.54; Ru(s) 0.51 -1.32 -1.47; Ru(s) -1.94 -0.18 -0.65; Ru(s) 2.44 1.63 -0.11; Ru(s) -2.18 2.53 -0.71"}}, "run_times": ["a search for a fragment's poses with the learned potential PET-MAD (84 atoms): 582 s on 16 vCPUs (Intel Xeon).", "a search for a step's saddles with the learned potential PET-MAD (84 atoms): 736 s on 16 vCPUs (AMD EPYC).", "rev-vdW-DF2 search for a saddle and its ends in our DFT code, with the learned potential PET-MAD choosing the steps, 2 runs (84 atoms): 1,020 to 3,595 s each on 16 vCPUs (AMD EPYC, Intel Xeon).", "rev-vdW-DF2 relaxation of a slab in our DFT code (80 atoms): 45 s on 16 vCPUs (AMD EPYC).", "rev-vdW-DF2 single point on a slab in our DFT code, with a search for lower electronic states, 3 runs (80 to 84 atoms): 29 to 477 s each on 16 vCPUs (AMD EPYC).", "r²SCAN+rVV10 single point on a slab in our DFT code, with a search for lower electronic states, 2 runs (80 to 84 atoms): 156 to 234 s each on 16 vCPUs (AMD EPYC).", "optB88-vdW single point on a slab in our DFT code, with a search for lower electronic states, 2 runs (80 to 84 atoms): 54 to 84 s each on 16 vCPUs (AMD EPYC).", "RPBE single point on a slab in our DFT code, with a search for lower electronic states, 2 runs (80 to 84 atoms): 37 to 113 s each on 16 vCPUs (AMD EPYC, Intel Xeon).", "searches for saddles and their ends with a learned potential, and not DFT (84 atoms): 21 s on one shared H100.", "rev-vdW-DF2 force constants of an adsorbate by finite differences in our DFT code (84 atoms): 566 s on 16 vCPUs (AMD EPYC)."]}